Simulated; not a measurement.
{"formula": "Ni2TeSe", "space_group": "R3m", "property": "band gap", "method": {"name": "HSE06, without phonons or spin–orbit coupling", "program": "dft", "known_error": "In our tests HSE06 closed several narrow gaps, of up to 0.3 eV, and an optical one of 0.75 eV. A zero can also be false where the real crystal has a lower symmetry."}, "notes": ["The calculation keeps the crystal's symmetry, so it could miss a gap that needs orbitals or charges to order, or atoms to pair."], "structure": {"cell": {"a": 3.905, "c": 18.32}, "sites": [["Ni", "3a", 0, 0, 0], ["Ni", "3a", 0, 0, 0.4774], ["Te", "3a", 0, 0, 0.6118], ["Se", "3a", 0, 0, 0.1235]], "relaxed_in": "r²SCAN", "starting_structure": "a calculated one from the Alexandria database"}, "values": {"band_gap_eV": 0.0, "band_gap_with_spin_orbit_eV": null}, "ground_state": {"method": "r²SCAN", "program": "dft", "energy_above_hull_meV_per_atom": 99, "band_gap_eV": 0.0, "band_gap_with_spin_orbit_eV": 0.0, "magnetic_order": "none"}, "notes_on_the_results": {"notes": ["HSE06 with spin–orbit coupling wasn't run, since so plain a metal would have no gap with it either."]}, "run_times": {"this_property": ["HSE06 single point with band energies (4 atoms, 196 k-points, bands at 7 k-points): 31 s on 16 vCPUs (Intel Xeon).", "HSE06 single point (4 atoms, 196 k-points): 21 s on 16 vCPUs (Intel Xeon).", "Together these used 14 vCPU-minutes."]}}